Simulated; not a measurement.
{"material": "amorphous GeO₂", "nominal_atomic_percent": {"Ge": 33.33, "O": 66.67}, "how_its_cells_were_made": "The learned potential PET-MAD-S 1.6 cooled 6 melts of about 99 atoms (starting temperature 3300 to 3700 K) at 73 to 82 K/ps, with its pressure corrected to DFT's, to 45% of their starting temperature, and then to 300 K in a few ps. VASP, in r²SCAN+rVV10 without spin, then relaxed each glass's atoms and volume at 0 K. Springs kept the hot anions from pairing. So fast a quench leaves more disorder than a real glass has, and the composition may really crystallise or unmix.", "cell": "Number 2 of 6. One cell's values scatter about the glass's.", "atoms_in_the_cell": {"Ge": 33, "O": 66}, "structure": {"method": "A learned potential's quench, last relaxed in r²SCAN+rVV10 by our DFT code.", "cubic_cell_side_angstrom": 11.687, "positions_angstrom": {"Ge": [[6.11, 10.92, 0.51], [2.43, 2.92, 7.88], [7.41, 7.69, 5.14], [1.84, 9.87, 9.33], [5.05, 10.15, 9.47], [11.37, 2.26, 2.9], [9.83, 7.69, 1.99], [4.72, 4.48, 3.16], [7.48, 0.57, 8.31], [6.1, 0.82, 5.04], [2.43, 0.61, 11.19], [8.49, 2.72, 4.1], [0.58, 6.79, 9.12], [7.26, 1.98, 11.16], [0.14, 5.97, 0.5], [8.93, 9.37, 11.55], [9.98, 3.4, 0.29], [3.19, 2.51, 1.58], [10.39, 8.68, 4.99], [9.76, 11.62, 9.58], [4.3, 2.73, 10.36], [2.75, 9.39, 4.9], [7.36, 2.93, 6.96], [0.13, 2.34, 9.71], [1.9, 11.57, 6.86], [1.41, 4.76, 3.25], [6.86, 7.92, 8.12], [5.61, 9.72, 3.61], [4.6, 3.32, 5.92], [7.61, 5.55, 2.95], [0.26, 11.24, 4.32], [1.19, 6.91, 5.99], [9.04, 7.35, 9.27]], "O": [[6.73, 8.41, 3.69], [5.99, 10.8, 4.94], [8.81, 8.52, 5.72], [5.84, 10.62, 2.17], [10.47, 3.24, 10.3], [4.6, 1.64, 5.37], [6.0, 11.42, 8.69], [1.35, 1.99, 10.9], [0.78, 3.23, 8.35], [7.35, 10.04, 11.33], [1.35, 6.25, 7.64], [6.04, 2.8, 10.21], [8.24, 3.16, 0.24], [9.25, 9.3, 1.56], [0.97, 5.77, 4.73], [2.95, 3.66, 6.37], [2.61, 1.18, 7.78], [8.0, 2.32, 8.44], [8.42, 3.47, 5.72], [3.56, 3.58, 9.04], [9.91, 1.78, 3.87], [6.4, 0.95, 0.58], [5.62, 8.52, 9.16], [7.73, 6.06, 4.63], [8.39, 3.98, 2.91], [3.17, 5.16, 3.47], [8.42, 6.64, 1.88], [10.56, 6.76, 8.73], [5.76, 3.52, 7.24], [11.16, 7.54, 0.87], [5.95, 5.43, 2.36], [4.77, 10.4, 11.19], [6.28, 7.81, 6.48], [10.11, 10.31, 10.65], [4.59, 2.81, 2.6], [2.96, 0.81, 1.16], [3.16, 10.73, 5.97], [3.48, 10.07, 8.75], [8.37, 8.81, 8.49], [11.56, 3.86, 3.6], [7.09, 1.66, 3.89], [7.04, 1.11, 6.55], [7.63, 6.4, 8.7], [3.99, 9.16, 3.7], [1.31, 5.66, 1.72], [1.23, 8.3, 9.72], [11.56, 8.08, 6.13], [1.76, 3.05, 2.4], [10.44, 10.39, 4.59], [10.77, 2.19, 1.23], [8.22, 0.73, 10.24], [3.85, 1.03, 10.24], [3.68, 3.43, 0.15], [11.19, 0.79, 9.22], [1.0, 10.49, 7.93], [0.71, 0.48, 5.74], [1.67, 10.79, 10.82], [0.78, 5.77, 10.55], [0.45, 0.67, 3.01], [1.31, 9.84, 4.03], [5.41, 4.33, 4.77], [8.95, 11.34, 8.05], [10.45, 7.62, 3.6], [10.37, 5.01, 0.73], [2.63, 7.9, 5.79], [8.97, 7.71, 10.97]]}}, "density": {"method": "The volume that VASP's r²SCAN+rVV10 gave after the learned potential's quench.", "known_error": "It was 4% from the measured density (root mean square) in 45 oxide glasses and dense films.", "g_per_cm3": 3.59}, "thermal_conductivity": {"method": "Calculated by the harmonic theory of Allen and Feldman, in r²SCAN+rVV10 without spin, by our plane-wave PAW DFT code. That relaxed the cell's atoms again at its volume, to 0.003 eV/Å, and found its force constants by perturbation theory, at 500 eV and Γ. They were interpolated to 4×4×4 wavevectors, with the long-ranged forces of the Born charges. A mode's diffusivity sums its couplings to the others by the heat flux, and we gave that sum's delta function a Gaussian's standard deviation of 1.1 meV, which is four spacings of the lower half of the modes. The modes have Bose–Einstein statistics, and the structure is frozen at every temperature. Anharmonicity, the long free paths of sound waves, any electrons' heat and a film's interfaces are left out.", "known_error": "It usually reads low, and it failed its check on films. For about 55 bulk oxide glasses at room temperature, it gave a median 0.8 of the measured value, and 0.65 to 1.1 for eight in ten. About a quarter of those were measured as diffusivities, which we multiplied by our own heat capacities. For 19 oxide and nitride films the median was 0.8 too, but that range was 0.5 to 1.6, and it predicted the changes between one laboratory's films no better than assuming none. In–Zn and In–Ga–Zn oxides read 0.45 to 0.75, and no oxide of Hf or Zr could be checked. Other temperatures are nearly unchecked, and the cold values can be much lower still, as Si₃N₄'s was at 100 K.", "cautions": ["Some of these results are doubtful; see the notes after them."], "at_300_k_w_per_m_k": 0.547, "along_x_y_and_z_at_300_k_w_per_m_k": [0.644, 0.42, 0.578], "by_temperature_w_per_m_k": {"100 K": 0.35, "150 K": 0.437, "200 K": 0.488, "250 K": 0.522, "300 K": 0.547, "400 K": 0.581, "500 K": 0.601, "600 K": 0.613}, "notes_on_the_results": {"cautions": ["In this cell, some interpolated modes away from Γ are imaginary, and are left out."]}}, "dielectric_response": {"method": "Perturbation theory in r²SCAN+rVV10 by our DFT code, on a shifted 2×2×2 mesh, with the ions' part from the harmonic modes at Γ. One soft mode can dominate that part in a cell.", "known_error": "These weren't themselves checked against measurements. In 356 oxide cells both constants were a median 2% above those of a method in VASP, whose static constant erred by about 25% against measured oxides. That one was 1.6 to 1.8 times too high for five of nine films with much La or Zr, and only 0.4 to 0.6 of the four highest measured constants, those of Nb₂O₅, SrTa₂O₆, LaLuO₃ and a bismuth borate.", "electronic_dielectric_constant": 2.61, "static_dielectric_constant": 5.6, "mean_born_charges_e": {"Ge": 3.24, "O": -1.62}}, "run_times": ["r²SCAN+rVV10 relaxation, perturbation theory with a field and Allen–Feldman sums in our DFT code (99 atoms): 698 s on 16 vCPUs (AMD EPYC)."]}